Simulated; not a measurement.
{"formula": "Sc5Mg", "space_group": "P4/mmm", "property": "a calculation that gave no result", "of": {"calculation": "magnetocrystalline anisotropy", "settings": {"functional": "r2SCAN", "self-consistent": false}}, "method": {"name": "magnetocrystalline anisotropy, for the crystal as relaxed in r²SCAN", "program": "dft"}, "notes": ["The remaining notes are on the crystal's structure and ground state.", "r²SCAN can give a metal moments that are too large, or that the real one lacks, and can choose the wrong order."], "caution": "The crystal's structure or ground state is in some doubt; see the notes after the results.", "structure": {"cell": {"a": 3.343, "c": 13.288}, "sites": [["Sc", "1a", 0, 0, 0], ["Sc", "2g", 0, 0, 0.3368], ["Sc", "2h", 0.5, 0.5, 0.1708], ["Mg", "1d", 0.5, 0.5, 0.5]], "relaxed_in": "r²SCAN", "starting_structure": "a calculated one from the Alexandria database"}, "ground_state": {"method": "r²SCAN", "program": "dft", "energy_above_hull_meV_per_atom": 32, "magnetic_order": "ferrimagnetic", "kind_of_order_is_decided_in_this_method": false}, "notes_on_the_results": {"notes": ["The anisotropy is not settled, since the spins' response to spin–orbit coupling could not be solved.", "The remaining notes are on the crystal's structure and ground state.", "The magnetic order is undecided, since the lowest states are too close to rank with confidence.", "In its magnetic order, a distortion shifts atoms by up to 0.07 Å, which is averaged out in the structure that is given."]}, "run_times": {"this_calculation": ["r²SCAN single point with force-theorem magnetic anisotropy, stopped by an error (6 atoms, 363 k-points, spin-polarised): 22 s on 16 vCPUs (AMD EPYC)."]}}